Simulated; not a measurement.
{"formula": "MgAu4", "space_group": "Imma", "property": "Bader charges", "method": {"name": "r²SCAN, with Bader's analysis of the density", "program": "our DFT code", "known_error": "In our tests on over 100 crystals, our DFT code's and VASP's mean charges of an element differed by 0.01 e in the median, and by about 0.3 e at most, in perchlorates, where our DFT code's match a calculation with all the electrons."}, "notes": ["A Bader charge is not an oxidation state: in a salt it's usually smaller, and in an alloy it also counts how the atoms share the space.", "Our own script averages the atoms' charges, and gives any maximum of the density on a bond between two like atoms of a non-metal or metalloid to those atoms.", "Electrons between the atoms, as in an electride, count as an atom's unless the density has a maximum there.", "The values leave out spin–orbit coupling.", "The remaining notes are on the crystal's structure and ground state.", "Another structure of this formula, one from Alexandria in space group I4/m, lies 26 meV per atom below the crystal."], "structure": {"cell": {"a": 4.185, "b": 5.689, "c": 14.899}, "sites": [["Mg", "4e", 0, 0.25, 0.3918], ["Au", "4a", 0, 0, 0], ["Au", "4e", 0, 0.25, 0.5926], ["Au", "8h", 0, 0.002, 0.8106]], "relaxed_in": "r²SCAN", "starting_structure": "a calculated one from the Alexandria database"}, "values": {"mean_charges_e": {"Mg": 1.65, "Au": -0.41}, "mean_basin_volumes_Å3": {"Mg": 5.7, "Au": 20.7}}, "ground_state": {"method": "r²SCAN", "program": "our DFT code", "energy_above_hull_meV_per_atom": 30, "magnetic_order": "none"}, "run_times": {"this_property": ["Our DFT code, r²SCAN single point with Bader charges (10 atoms, 480 k-points): 47 s on 4 vCPUs (Intel Xeon)."]}}